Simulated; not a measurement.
{"material": "amorphous Pr₀.₉Ti₀.₁O₀.₉₄N₀.₄ on 4H-SiC", "family": "amorphous insulators on GaN and silicon carbide", "design": {"channel": "4H-SiC", "host": "Pr", "guest": "Ti", "share": 0.1, "nitrogen": 0.3}, "what": "one periodic stack of amorphous Pr₀.₉Ti₀.₁O₀.₉₄N₀.₄ and 4H-SiC(0001), with two interfaces", "formula": "Pr35Ti4C120H24N19O44Si120", "method": "Quenched from the melt with the learned potential PET-MAD, and partly relaxed in r²SCAN (our DFT code) with the channel's inner planes held. The barriers use this stack's line-up, HSE06 edges for the channel, and dielectric-dependent PBE0 edges for the vibrating glass. The channel is two mirrored halves, whose backs are capped with hydrogen and face each other across a gap.", "check_against_measurements": {"summary": "Barriers for holes were compared with 18 photoemission values from three groups, mostly of simple oxides on GaN. A change of insulator within one group's values was 0.63 eV off, against 1.03 eV for predicting no change, but among the metal oxides alone it was hardly better than predicting no change. Barriers for electrons failed the same check (1.6 eV off, no better than no change), and oxynitrides, the interface's own dipole and the other properties are unchecked.", "properties": {"barrier for holes": {"bar": "missed, with an error in a change of 0.63 eV, where 0.5 was allowed and predicting no change gives 1.03", "least_change_taken_as_resolved": "0.65 eV"}}, "failed": {"barrier for electrons": "an error in a change of 1.63 eV, against a bar of 0.50 and 1.60 for predicting no change"}}, "known_limit": "Against 12 measured cases on GaN and SiC, ten of this method's conduction edges were within about 0.8 eV, as often high as low. MgO's was about 3 eV too low, and that of an oxide of Al and Ti 1.5 eV too high. So a change in the barrier for electrons between insulators was no better than predicting none. Where our DFT code holds a lanthanide's 4f shell in the core, it uses pslibrary's PAW files with an added f projector. That projector was set by agreement with VASP, so a repeat in VASP isn't wholly independent.", "caveats": ["The learned potential treated Pr as La. DFT has Pr with its 4f shell in the core, so the edges leave out any 4f levels.", "By our own rule, a cell is partly crystallised if its cations' strongest Bragg peak is over half a perfect crystal's. Glassy ones have 0.15 to 0.4 of it, and some lie between.", "The hybrid's gaps of these glasses can miss those of real films by about 2 eV either way. Silica's is 9.9 eV against a measured 8.9 (Afanas'ev and Stesmans, 2000), and MgO's barriers on GaN are 2.3 eV for holes and 0.1 for electrons, against a measured 1.2 and 2.8 (Supardan and colleagues, 2019)."], "quench_ps": 13.8, "partly_crystallised": false, "strongest_bragg_peak_of_the_cations": 0.29, "barriers_ev": {"electrons": -0.13, "holes": 0.251}, "r2scan_gap_at_one_k_point_ev": 1.08, "largest_force_left_ev_angstrom": 0.529, "structure_from_learned_potential": {"lattice_angstrom": [[9.228, 5.328, 0.0], [-9.228, 5.328, 0.0], [0.0, 0.0, 48.648]], "sites_fractional": [["Si", 0.9974, 0.497, 0.5575], ["Si", 0.1629, 0.8302, 0.5626], ["Si", 0.0025, 0.0009, 0.5616], ["Si", 0.168, 0.3447, 0.5634], ["Si", 0.3327, 0.6673, 0.5646], ["Si", 0.335, 0.1708, 0.5639], ["Si", 0.5, 0.5031, 0.5655], ["Si", 0.6722, 0.8339, 0.5652], ["Si", 0.498, 0.9996, 0.5662], ["Si", 0.666, 0.33, 0.5652], ["Si", 0.8323, 0.6634, 0.5626], ["Si", 0.8346, 0.1667, 0.5643], ["C", 0.1673, 0.6665, 0.5496], ["C", 0.3318, 0.9996, 0.5514], ["C", 0.1678, 0.1723, 0.5512], ["C", 0.3351, 0.504, 0.5503], ["C", 0.5022, 0.8345, 0.5524], ["C", 0.5021, 0.3352, 0.5512], ["C", 0.6677, 0.6669, 0.5507], ["C", 0.8348, 0.0009, 0.5506], ["C", 0.6658, 0.1644, 0.5516], ["C", 0.8293, 0.4971, 0.5499], ["C", 0.9987, 0.8319, 0.5495], ["C", 0.9977, 0.3305, 0.549], ["Si", 0.1672, 0.6666, 0.5109], ["Si", 0.3337, 0.0003, 0.5122], ["Si", 0.1672, 0.1682, 0.5118], ["Si", 0.3342, 0.501, 0.5119], ["Si", 0.5007, 0.8336, 0.5127], ["Si", 0.5005, 0.3338, 0.5123], ["Si", 0.6664, 0.6667, 0.512], ["Si", 0.8329, 0.9999, 0.5118], ["Si", 0.6658, 0.1657, 0.5124], ["Si", 0.8318, 0.4991, 0.511], ["Si", 0.9995, 0.8331, 0.5111], ["Si", 0.9995, 0.3324, 0.5108], ["C", 0.1667, 0.5, 0.4987], ["C", 0.3333, 0.8333, 0.4987], ["C", 0.1667, 1.0, 0.4987], ["C", 0.3333, 0.3333, 0.4987], ["C", 0.5, 0.6667, 0.4987], ["C", 0.5, 0.1667, 0.4987], ["C", 0.6667, 0.5, 0.4987], ["C", 0.8333, 0.8333, 0.4987], ["C", 0.6667, 1.0, 0.4987], ["C", 0.8333, 0.3333, 0.4987], ["C", 0.0, 0.6667, 0.4987], ["C", 0.0, 0.1667, 0.4987], ["Si", 0.1667, 0.5, 0.4598], ["Si", 0.3333, 0.8333, 0.4598], ["Si", 0.1667, 1.0, 0.4598], ["Si", 0.3333, 0.3333, 0.4598], ["Si", 0.5, 0.6667, 0.4598], ["Si", 0.5, 0.1667, 0.4598], ["Si", 0.6667, 0.5, 0.4598], ["Si", 0.8333, 0.8333, 0.4598], ["Si", 0.6667, 1.0, 0.4598], ["Si", 0.8333, 0.3333, 0.4598], ["Si", 0.0, 0.6667, 0.4598], ["Si", 0.0, 0.1667, 0.4598], ["C", 0.1667, 0.6667, 0.4468], ["C", 0.3333, 0.0, 0.4468], ["C", 0.1667, 0.1667, 0.4468], ["C", 0.3333, 0.5, 0.4468], ["C", 0.5, 0.8333, 0.4468], ["C", 0.5, 0.3333, 0.4468], ["C", 0.6667, 0.6667, 0.4468], ["C", 0.8333, 0.0, 0.4468], ["C", 0.6667, 0.1667, 0.4468], ["C", 0.8333, 0.5, 0.4468], ["C", 0.0, 0.8333, 0.4468], ["C", 0.0, 0.3333, 0.4468], ["Si", 0.1667, 0.6667, 0.408], ["Si", 0.3333, 0.0, 0.408], ["Si", 0.1667, 0.1667, 0.408], ["Si", 0.3333, 0.5, 0.408], ["Si", 0.5, 0.8333, 0.408], ["Si", 0.5, 0.3333, 0.408], ["Si", 0.6667, 0.6667, 0.408], ["Si", 0.8333, 0.0, 0.408], ["Si", 0.6667, 0.1667, 0.408], ["Si", 0.8333, 0.5, 0.408], ["Si", 0.0, 0.8333, 0.408], ["Si", 0.0, 0.3333, 0.408], ["C", 1.0, 0.5, 0.3952], ["C", 0.1667, 0.8333, 0.3952], ["C", 0.0, 0.0, 0.3952], ["C", 0.1667, 0.3333, 0.3952], ["C", 0.3333, 0.6667, 0.3952], ["C", 0.3333, 0.1667, 0.3952], ["C", 0.5, 0.5, 0.3952], ["C", 0.6667, 0.8333, 0.3952], ["C", 0.5, 1.0, 0.3952], ["C", 0.6667, 0.3333, 0.3952], ["C", 0.8333, 0.6667, 0.3952], ["C", 0.8333, 0.1667, 0.3952], ["Si", 1.0, 0.5, 0.3563], ["Si", 0.1667, 0.8333, 0.3563], ["Si", 0.0, 0.0, 0.3563], ["Si", 0.1667, 0.3333, 0.3563], ["Si", 0.3333, 0.6667, 0.3563], ["Si", 0.3333, 0.1667, 0.3563], ["Si", 0.5, 0.5, 0.3563], ["Si", 0.6667, 0.8333, 0.3563], ["Si", 0.5, 1.0, 0.3563], ["Si", 0.6667, 0.3333, 0.3563], ["Si", 0.8333, 0.6667, 0.3563], ["Si", 0.8333, 0.1667, 0.3563], ["C", 0.1667, 0.6667, 0.3433], ["C", 0.3333, 0.0, 0.3433], ["C", 0.1667, 0.1667, 0.3433], ["C", 0.3333, 0.5, 0.3433], ["C", 0.5, 0.8333, 0.3433], ["C", 0.5, 0.3333, 0.3433], ["C", 0.6667, 0.6667, 0.3433], ["C", 0.8333, 0.0, 0.3433], ["C", 0.6667, 0.1667, 0.3433], ["C", 0.8333, 0.5, 0.3433], ["C", 0.0, 0.8333, 0.3433], ["C", 0.0, 0.3333, 0.3433], ["H", 0.1667, 0.6667, 0.3213], ["H", 0.3333, 0.0, 0.3213], ["H", 0.1667, 0.1667, 0.3213], ["H", 0.3333, 0.5, 0.3213], ["H", 0.5, 0.8333, 0.3213], ["H", 0.5, 0.3333, 0.3213], ["H", 0.6667, 0.6667, 0.3213], ["H", 0.8333, 0.0, 0.3213], ["H", 0.6667, 0.1667, 0.3213], ["H", 0.8333, 0.5, 0.3213], ["H", 0.0, 0.8333, 0.3213], ["H", 0.0, 0.3333, 0.3213], ["Si", 0.002, 0.5059, 0.9979], ["Si", 0.1742, 0.8645, 0.0011], ["Si", 0.0002, 0.0009, 0.0074], ["Si", 0.1582, 0.3279, 0.9988], ["Si", 0.3356, 0.6732, 0.9972], ["Si", 0.3121, 0.1393, 0.0014], ["Si", 0.4896, 0.4903, 0.9984], ["Si", 0.6669, 0.8273, 0.9983], ["Si", 0.5029, 0.0021, 0.9989], ["Si", 0.6701, 0.3413, 0.996], ["Si", 0.8493, 0.6801, 0.9984], ["Si", 0.8283, 0.1644, 0.9998], ["C", 0.1692, 0.679, 0.01], ["C", 0.3443, 0.0007, 0.0165], ["C", 0.1657, 0.1693, 0.0148], ["C", 0.3277, 0.5004, 0.0112], ["C", 0.5038, 0.8344, 0.0116], ["C", 0.491, 0.3235, 0.0104], ["C", 0.666, 0.6607, 0.0109], ["C", 0.8292, 0.9976, 0.0129], ["C", 0.6667, 0.1707, 0.0117], ["C", 0.836, 0.5055, 0.0116], ["C", 0.0024, 0.8378, 0.0163], ["C", 0.9962, 0.3339, 0.0125], ["Si", 0.1673, 0.6695, 0.0505], ["Si", 0.3359, 0.0001, 0.0534], ["Si", 0.1674, 0.1681, 0.053], ["Si", 0.3323, 0.5005, 0.0508], ["Si", 0.5003, 0.8331, 0.0509], ["Si", 0.4985, 0.331, 0.0506], ["Si", 0.6661, 0.6648, 0.0507], ["Si", 0.8321, 0.9994, 0.0523], ["Si", 0.6665, 0.1683, 0.0509], ["Si", 0.8334, 0.5005, 0.0507], ["Si", 0.0002, 0.8328, 0.0537], ["Si", 0.9991, 0.334, 0.0512], ["C", 0.1667, 0.5, 0.0646], ["C", 0.3333, 0.8333, 0.0646], ["C", 0.1667, 1.0, 0.0646], ["C", 0.3333, 0.3333, 0.0646], ["C", 0.5, 0.6667, 0.0646], ["C", 0.5, 0.1667, 0.0646], ["C", 0.6667, 0.5, 0.0646], ["C", 0.8333, 0.8333, 0.0646], ["C", 0.6667, 1.0, 0.0646], ["C", 0.8333, 0.3333, 0.0646], ["C", 0.0, 0.6667, 0.0646], ["C", 0.0, 0.1667, 0.0646], ["Si", 0.1667, 0.5, 0.1035], ["Si", 0.3333, 0.8333, 0.1035], ["Si", 0.1667, 1.0, 0.1035], ["Si", 0.3333, 0.3333, 0.1035], ["Si", 0.5, 0.6667, 0.1035], ["Si", 0.5, 0.1667, 0.1035], ["Si", 0.6667, 0.5, 0.1035], ["Si", 0.8333, 0.8333, 0.1035], ["Si", 0.6667, 1.0, 0.1035], ["Si", 0.8333, 0.3333, 0.1035], ["Si", 0.0, 0.6667, 0.1035], ["Si", 0.0, 0.1667, 0.1035], ["C", 0.1667, 0.6667, 0.1165], ["C", 0.3333, 0.0, 0.1165], ["C", 0.1667, 0.1667, 0.1165], ["C", 0.3333, 0.5, 0.1165], ["C", 0.5, 0.8333, 0.1165], ["C", 0.5, 0.3333, 0.1165], ["C", 0.6667, 0.6667, 0.1165], ["C", 0.8333, 0.0, 0.1165], ["C", 0.6667, 0.1667, 0.1165], ["C", 0.8333, 0.5, 0.1165], ["C", 0.0, 0.8333, 0.1165], ["C", 0.0, 0.3333, 0.1165], ["Si", 0.1667, 0.6667, 0.1553], ["Si", 0.3333, 0.0, 0.1553], ["Si", 0.1667, 0.1667, 0.1553], ["Si", 0.3333, 0.5, 0.1553], ["Si", 0.5, 0.8333, 0.1553], ["Si", 0.5, 0.3333, 0.1553], ["Si", 0.6667, 0.6667, 0.1553], ["Si", 0.8333, 0.0, 0.1553], ["Si", 0.6667, 0.1667, 0.1553], ["Si", 0.8333, 0.5, 0.1553], ["Si", 0.0, 0.8333, 0.1553], ["Si", 0.0, 0.3333, 0.1553], ["C", 1.0, 0.5, 0.1681], ["C", 0.1667, 0.8333, 0.1681], ["C", 0.0, 0.0, 0.1681], ["C", 0.1667, 0.3333, 0.1681], ["C", 0.3333, 0.6667, 0.1681], ["C", 0.3333, 0.1667, 0.1681], ["C", 0.5, 0.5, 0.1681], ["C", 0.6667, 0.8333, 0.1681], ["C", 0.5, 1.0, 0.1681], ["C", 0.6667, 0.3333, 0.1681], ["C", 0.8333, 0.6667, 0.1681], ["C", 0.8333, 0.1667, 0.1681], ["Si", 1.0, 0.5, 0.207], ["Si", 0.1667, 0.8333, 0.207], ["Si", 0.0, 0.0, 0.207], ["Si", 0.1667, 0.3333, 0.207], ["Si", 0.3333, 0.6667, 0.207], ["Si", 0.3333, 0.1667, 0.207], ["Si", 0.5, 0.5, 0.207], ["Si", 0.6667, 0.8333, 0.207], ["Si", 0.5, 1.0, 0.207], ["Si", 0.6667, 0.3333, 0.207], ["Si", 0.8333, 0.6667, 0.207], ["Si", 0.8333, 0.1667, 0.207], ["C", 0.1667, 0.6667, 0.22], ["C", 0.3333, 0.0, 0.22], ["C", 0.1667, 0.1667, 0.22], ["C", 0.3333, 0.5, 0.22], ["C", 0.5, 0.8333, 0.22], ["C", 0.5, 0.3333, 0.22], ["C", 0.6667, 0.6667, 0.22], ["C", 0.8333, 0.0, 0.22], ["C", 0.6667, 0.1667, 0.22], ["C", 0.8333, 0.5, 0.22], ["C", 0.0, 0.8333, 0.22], ["C", 0.0, 0.3333, 0.22], ["H", 0.1667, 0.6667, 0.242], ["H", 0.3333, 0.0, 0.242], ["H", 0.1667, 0.1667, 0.242], ["H", 0.3333, 0.5, 0.242], ["H", 0.5, 0.8333, 0.242], ["H", 0.5, 0.3333, 0.242], ["H", 0.6667, 0.6667, 0.242], ["H", 0.8333, 0.0, 0.242], ["H", 0.6667, 0.1667, 0.242], ["H", 0.8333, 0.5, 0.242], ["H", 0.0, 0.8333, 0.242], ["H", 0.0, 0.3333, 0.242], ["N", 0.599, 0.8977, 0.6619], ["N", 0.2088, 0.0001, 0.9733], ["O", 0.3144, 0.6687, 0.5979], ["Pr", 0.3948, 0.0823, 0.8144], ["Pr", 0.4502, 0.1926, 0.9437], ["O", 0.8458, 0.2507, 0.8522], ["O", 0.4926, 0.8978, 0.7327], ["O", 0.5336, 0.5291, 0.6634], ["O", 0.9459, 0.5398, 0.7856], ["O", 0.6059, 0.8379, 0.7871], ["N", 0.967, 0.8314, 0.7905], ["N", 0.6675, 0.3578, 0.9611], ["O", 0.0595, 0.8835, 0.9125], ["Pr", 0.2747, 0.0339, 0.8841], ["Ti", 0.8542, 0.8246, 0.6133], ["N", 0.1312, 0.2928, 0.9643], ["N", 0.454, 0.0959, 0.6641], ["O", 0.1551, 0.5637, 0.7236], ["Pr", 0.3987, 0.0311, 0.7504], ["Pr", 0.7499, 0.3902, 0.7555], ["O", 0.8036, 0.9042, 0.8351], ["Pr", 0.9858, 0.8594, 0.7385], ["Pr", 0.063, 0.5764, 0.6177], ["O", 0.8503, 0.1738, 0.5975], ["O", 0.92, 0.4586, 0.6529], ["Pr", 0.4963, 0.4118, 0.8793], ["N", 0.9969, 0.335, 0.9133], ["O", 0.2847, 0.1901, 0.7792], ["Pr", 0.0843, 0.3122, 0.7424], ["Pr", 0.7402, 0.0058, 0.7514], ["Pr", 0.6966, 0.5837, 0.9403], ["Pr", 0.0131, 0.5846, 0.6907], ["Pr", 0.8526, 0.8093, 0.8782], ["Pr", 0.7035, 0.7053, 0.8033], ["N", 0.3098, 0.7917, 0.9039], ["N", 0.6989, 0.8379, 0.6006], ["N", 0.5099, 0.287, 0.732], ["O", 0.5495, 0.5833, 0.8406], ["N", 0.3419, 0.2224, 0.8423], ["O", 0.1931, 0.4387, 0.8491], ["Ti", 0.071, 0.7301, 0.7976], ["Pr", 0.3525, 0.4115, 0.8163], ["O", 0.6821, 0.8284, 0.9648], ["O", 0.1456, 0.8081, 0.5958], ["Pr", 0.6003, 0.5664, 0.7081], ["O", 0.8454, 0.6628, 0.5967], ["O", 0.244, 0.1818, 0.6507], ["O", 0.8384, 0.5919, 0.7203], ["Pr", 0.5212, 0.3662, 0.6287], ["Ti", 0.974, 0.3223, 0.9509], ["Pr", 0.336, 0.6662, 0.7568], ["Pr", 0.1391, 0.7453, 0.9411], ["O", 0.1557, 0.3723, 0.596], ["O", 0.3462, 0.6859, 0.9633], ["O", 0.9149, 0.1567, 0.7956], ["Pr", 0.2751, 0.9858, 0.6285], ["N", 0.0151, 0.5063, 0.9628], ["Ti", 0.4189, 0.3489, 0.7564], ["O", 0.1954, 0.739, 0.6554], ["O", 0.333, 0.1744, 0.5974], ["O", 0.4906, 0.0022, 0.5999], ["Pr", 0.0431, 0.0487, 0.8134], ["O", 0.8106, 0.9411, 0.9084], ["O", 0.1991, 0.4607, 0.7863], ["O", 0.2212, 0.9518, 0.7147], ["N", 0.5329, 0.2134, 0.8989], ["O", 0.491, 0.0014, 0.9651], ["O", 0.6765, 0.331, 0.5986], ["Pr", 0.4044, 0.8776, 0.6854], ["O", 0.8951, 0.1601, 0.6577], ["O", 0.0627, 0.0047, 0.8604], ["N", 0.9019, 0.7341, 0.9649], ["Pr", 0.073, 0.2298, 0.8789], ["N", 0.2741, 0.2625, 0.9055], ["Pr", 0.822, 0.959, 0.6827], ["Pr", 0.6841, 0.1268, 0.6348], ["O", 0.4505, 0.95, 0.8444], ["O", 0.5654, 0.4766, 0.7804], ["Pr", 0.3098, 0.7119, 0.8611], ["Pr", 0.0069, 0.4103, 0.8175], ["Pr", 0.9775, 0.9903, 0.9452], ["O", 0.822, 0.1463, 0.966], ["O", 0.5217, 0.6261, 0.9107], ["Pr", 0.32, 0.1786, 0.693], ["O", 0.0071, 0.9894, 0.5959], ["N", 0.9846, 0.0702, 0.7274], ["O", 0.4711, 0.4742, 0.9647], ["O", 0.7633, 0.5491, 0.8932], ["Pr", 0.2961, 0.4734, 0.9328], ["Pr", 0.0641, 0.1929, 0.6266], ["Pr", 0.4902, 0.6869, 0.6298], ["O", 0.8385, 0.2563, 0.7387], ["Pr", 0.6928, 0.037, 0.8248], ["O", 0.1057, 0.6775, 0.8331], ["Pr", 0.5514, 0.8641, 0.9302], ["Pr", 0.7861, 0.3387, 0.8931], ["N", 0.2456, 0.8299, 0.7794], ["O", 0.5986, 0.1495, 0.7869], ["N", 0.3591, 0.4476, 0.7337], ["O", 0.7292, 0.7981, 0.7255], ["O", 0.9046, 0.8596, 0.649], ["N", 0.498, 0.5133, 0.5999]]}, "structure_after_r2scan": {"lattice_angstrom": [[9.228, 5.328, 0.0], [-9.228, 5.328, 0.0], [0.0, 0.0, 48.648]], "sites_fractional": [["Si", 0.9978, 0.4968, 0.5531], ["Si", 0.1617, 0.8298, 0.563], ["Si", 0.0023, 0.0004, 0.5617], ["Si", 0.1688, 0.3473, 0.5638], ["Si", 0.337, 0.6677, 0.5645], ["Si", 0.3347, 0.1697, 0.5637], ["Si", 0.4998, 0.5013, 0.5652], ["Si", 0.6732, 0.8321, 0.5651], ["Si", 0.5, 0.9999, 0.5662], ["Si", 0.6657, 0.3279, 0.5654], ["Si", 0.8323, 0.6634, 0.5621], ["Si", 0.833, 0.1642, 0.5644], ["C", 0.1674, 0.6655, 0.5501], ["C", 0.3316, 0.998, 0.5516], ["C", 0.1675, 0.1731, 0.5516], ["C", 0.3354, 0.5037, 0.5501], ["C", 0.5037, 0.8348, 0.5523], ["C", 0.5024, 0.3338, 0.5511], ["C", 0.6676, 0.6651, 0.5503], ["C", 0.8353, 0.0003, 0.5505], ["C", 0.6663, 0.164, 0.5515], ["C", 0.8304, 0.4964, 0.5501], ["C", 0.9989, 0.832, 0.5495], ["C", 0.9972, 0.3303, 0.5492], ["Si", 0.1681, 0.6672, 0.5105], ["Si", 0.3334, 0.0001, 0.5123], ["Si", 0.1674, 0.1686, 0.5121], ["Si", 0.3346, 0.5007, 0.5119], ["Si", 0.5015, 0.8336, 0.5127], ["Si", 0.5004, 0.3331, 0.5124], ["Si", 0.6663, 0.6667, 0.5119], ["Si", 0.8325, 0.9993, 0.5119], ["Si", 0.6654, 0.1651, 0.5125], ["Si", 0.831, 0.4987, 0.5105], ["Si", 0.9996, 0.8337, 0.5112], ["Si", 0.9992, 0.3314, 0.5103], ["C", 0.1667, 0.5, 0.4987], ["C", 0.3333, 0.8333, 0.4987], ["C", 0.1667, 1.0, 0.4987], ["C", 0.3333, 0.3333, 0.4987], ["C", 0.5, 0.6667, 0.4987], ["C", 0.5, 0.1667, 0.4987], ["C", 0.6667, 0.5, 0.4987], ["C", 0.8333, 0.8333, 0.4987], ["C", 0.6667, 1.0, 0.4987], ["C", 0.8333, 0.3333, 0.4987], ["C", 0.0, 0.6667, 0.4987], ["C", 0.0, 0.1667, 0.4987], ["Si", 0.1667, 0.5, 0.4598], ["Si", 0.3333, 0.8333, 0.4598], ["Si", 0.1667, 1.0, 0.4598], ["Si", 0.3333, 0.3333, 0.4598], ["Si", 0.5, 0.6667, 0.4598], ["Si", 0.5, 0.1667, 0.4598], ["Si", 0.6667, 0.5, 0.4598], ["Si", 0.8333, 0.8333, 0.4598], ["Si", 0.6667, 1.0, 0.4598], ["Si", 0.8333, 0.3333, 0.4598], ["Si", 0.0, 0.6667, 0.4598], ["Si", 0.0, 0.1667, 0.4598], ["C", 0.1667, 0.6667, 0.4468], ["C", 0.3333, 0.0, 0.4468], ["C", 0.1667, 0.1667, 0.4468], ["C", 0.3333, 0.5, 0.4468], ["C", 0.5, 0.8333, 0.4468], ["C", 0.5, 0.3333, 0.4468], ["C", 0.6667, 0.6667, 0.4468], ["C", 0.8333, 0.0, 0.4468], ["C", 0.6667, 0.1667, 0.4468], ["C", 0.8333, 0.5, 0.4468], ["C", 0.0, 0.8333, 0.4468], ["C", 0.0, 0.3333, 0.4468], ["Si", 0.1667, 0.6667, 0.408], ["Si", 0.3333, 0.0, 0.408], ["Si", 0.1667, 0.1667, 0.408], ["Si", 0.3333, 0.5, 0.408], ["Si", 0.5, 0.8333, 0.408], ["Si", 0.5, 0.3333, 0.408], ["Si", 0.6667, 0.6667, 0.408], ["Si", 0.8333, 0.0, 0.408], ["Si", 0.6667, 0.1667, 0.408], ["Si", 0.8333, 0.5, 0.408], ["Si", 0.0, 0.8333, 0.408], ["Si", 0.0, 0.3333, 0.408], ["C", 1.0, 0.5, 0.3952], ["C", 0.1667, 0.8333, 0.3952], ["C", 0.0, 0.0, 0.3952], ["C", 0.1667, 0.3333, 0.3952], ["C", 0.3333, 0.6667, 0.3952], ["C", 0.3333, 0.1667, 0.3952], ["C", 0.5, 0.5, 0.3952], ["C", 0.6667, 0.8333, 0.3952], ["C", 0.5, 1.0, 0.3952], ["C", 0.6667, 0.3333, 0.3952], ["C", 0.8333, 0.6667, 0.3952], ["C", 0.8333, 0.1667, 0.3952], ["Si", 1.0, 0.5, 0.3563], ["Si", 0.1667, 0.8333, 0.3563], ["Si", 0.0, 0.0, 0.3563], ["Si", 0.1667, 0.3333, 0.3563], ["Si", 0.3333, 0.6667, 0.3563], ["Si", 0.3333, 0.1667, 0.3563], ["Si", 0.5, 0.5, 0.3563], ["Si", 0.6667, 0.8333, 0.3563], ["Si", 0.5, 1.0, 0.3563], ["Si", 0.6667, 0.3333, 0.3563], ["Si", 0.8333, 0.6667, 0.3563], ["Si", 0.8333, 0.1667, 0.3563], ["C", 0.1667, 0.6667, 0.3433], ["C", 0.3333, 0.0, 0.3433], ["C", 0.1667, 0.1667, 0.3433], ["C", 0.3333, 0.5, 0.3433], ["C", 0.5, 0.8333, 0.3433], ["C", 0.5, 0.3333, 0.3433], ["C", 0.6667, 0.6667, 0.3433], ["C", 0.8333, 0.0, 0.3433], ["C", 0.6667, 0.1667, 0.3433], ["C", 0.8333, 0.5, 0.3433], ["C", 0.0, 0.8333, 0.3433], ["C", 0.0, 0.3333, 0.3433], ["H", 0.1667, 0.6667, 0.3213], ["H", 0.3333, 0.0, 0.3213], ["H", 0.1667, 0.1667, 0.3213], ["H", 0.3333, 0.5, 0.3213], ["H", 0.5, 0.8333, 0.3213], ["H", 0.5, 0.3333, 0.3213], ["H", 0.6667, 0.6667, 0.3213], ["H", 0.8333, 0.0, 0.3213], ["H", 0.6667, 0.1667, 0.3213], ["H", 0.8333, 0.5, 0.3213], ["H", 0.0, 0.8333, 0.3213], ["H", 0.0, 0.3333, 0.3213], ["Si", 0.0004, 0.505, 0.9983], ["Si", 0.1682, 0.856, 0.003], ["Si", 0.0228, 0.0005, 0.0046], ["Si", 0.156, 0.327, 0.9982], ["Si", 0.3366, 0.6716, 0.9979], ["Si", 0.3139, 0.1474, 0.0033], ["Si", 0.4894, 0.4913, 0.9983], ["Si", 0.6693, 0.8292, 0.9983], ["Si", 0.4995, 0.9997, 0.9987], ["Si", 0.6689, 0.3372, 0.9967], ["Si", 0.8454, 0.6783, 0.9991], ["Si", 0.8286, 0.1613, 0.9996], ["C", 0.1695, 0.6762, 0.0104], ["C", 0.342, 0.0008, 0.0158], ["C", 0.168, 0.1751, 0.0158], ["C", 0.3273, 0.4992, 0.0112], ["C", 0.5045, 0.835, 0.0116], ["C", 0.4932, 0.3259, 0.0108], ["C", 0.6642, 0.6609, 0.0111], ["C", 0.8406, 0.9974, 0.0109], ["C", 0.6656, 0.1666, 0.0117], ["C", 0.8342, 0.5037, 0.0118], ["C", 0.9992, 0.8311, 0.0175], ["C", 0.9949, 0.3331, 0.0123], ["Si", 0.167, 0.6692, 0.0509], ["Si", 0.3357, 0.0, 0.0532], ["Si", 0.1671, 0.1692, 0.0534], ["Si", 0.3319, 0.4999, 0.0507], ["Si", 0.5009, 0.8335, 0.0509], ["Si", 0.4984, 0.3312, 0.0508], ["Si", 0.6656, 0.6647, 0.0506], ["Si", 0.8352, 0.9993, 0.0513], ["Si", 0.6664, 0.1673, 0.0508], ["Si", 0.8331, 0.5002, 0.0507], ["Si", 0.9991, 0.8319, 0.0542], ["Si", 0.9986, 0.3335, 0.0511], ["C", 0.1667, 0.5, 0.0646], ["C", 0.3333, 0.8333, 0.0646], ["C", 0.1667, 1.0, 0.0646], ["C", 0.3333, 0.3333, 0.0646], ["C", 0.5, 0.6667, 0.0646], ["C", 0.5, 0.1667, 0.0646], ["C", 0.6667, 0.5, 0.0646], ["C", 0.8333, 0.8333, 0.0646], ["C", 0.6667, 1.0, 0.0646], ["C", 0.8333, 0.3333, 0.0646], ["C", 0.0, 0.6667, 0.0646], ["C", 0.0, 0.1667, 0.0646], ["Si", 0.1667, 0.5, 0.1035], ["Si", 0.3333, 0.8333, 0.1035], ["Si", 0.1667, 1.0, 0.1035], ["Si", 0.3333, 0.3333, 0.1035], ["Si", 0.5, 0.6667, 0.1035], ["Si", 0.5, 0.1667, 0.1035], ["Si", 0.6667, 0.5, 0.1035], ["Si", 0.8333, 0.8333, 0.1035], ["Si", 0.6667, 1.0, 0.1035], ["Si", 0.8333, 0.3333, 0.1035], ["Si", 0.0, 0.6667, 0.1035], ["Si", 0.0, 0.1667, 0.1035], ["C", 0.1667, 0.6667, 0.1165], ["C", 0.3333, 0.0, 0.1165], ["C", 0.1667, 0.1667, 0.1165], ["C", 0.3333, 0.5, 0.1165], ["C", 0.5, 0.8333, 0.1165], ["C", 0.5, 0.3333, 0.1165], ["C", 0.6667, 0.6667, 0.1165], ["C", 0.8333, 0.0, 0.1165], ["C", 0.6667, 0.1667, 0.1165], ["C", 0.8333, 0.5, 0.1165], ["C", 0.0, 0.8333, 0.1165], ["C", 0.0, 0.3333, 0.1165], ["Si", 0.1667, 0.6667, 0.1553], ["Si", 0.3333, 0.0, 0.1553], ["Si", 0.1667, 0.1667, 0.1553], ["Si", 0.3333, 0.5, 0.1553], ["Si", 0.5, 0.8333, 0.1553], ["Si", 0.5, 0.3333, 0.1553], ["Si", 0.6667, 0.6667, 0.1553], ["Si", 0.8333, 0.0, 0.1553], ["Si", 0.6667, 0.1667, 0.1553], ["Si", 0.8333, 0.5, 0.1553], ["Si", 0.0, 0.8333, 0.1553], ["Si", 0.0, 0.3333, 0.1553], ["C", 1.0, 0.5, 0.1681], ["C", 0.1667, 0.8333, 0.1681], ["C", 0.0, 0.0, 0.1681], ["C", 0.1667, 0.3333, 0.1681], ["C", 0.3333, 0.6667, 0.1681], ["C", 0.3333, 0.1667, 0.1681], ["C", 0.5, 0.5, 0.1681], ["C", 0.6667, 0.8333, 0.1681], ["C", 0.5, 1.0, 0.1681], ["C", 0.6667, 0.3333, 0.1681], ["C", 0.8333, 0.6667, 0.1681], ["C", 0.8333, 0.1667, 0.1681], ["Si", 1.0, 0.5, 0.207], ["Si", 0.1667, 0.8333, 0.207], ["Si", 0.0, 0.0, 0.207], ["Si", 0.1667, 0.3333, 0.207], ["Si", 0.3333, 0.6667, 0.207], ["Si", 0.3333, 0.1667, 0.207], ["Si", 0.5, 0.5, 0.207], ["Si", 0.6667, 0.8333, 0.207], ["Si", 0.5, 1.0, 0.207], ["Si", 0.6667, 0.3333, 0.207], ["Si", 0.8333, 0.6667, 0.207], ["Si", 0.8333, 0.1667, 0.207], ["C", 0.1667, 0.6667, 0.22], ["C", 0.3333, 0.0, 0.22], ["C", 0.1667, 0.1667, 0.22], ["C", 0.3333, 0.5, 0.22], ["C", 0.5, 0.8333, 0.22], ["C", 0.5, 0.3333, 0.22], ["C", 0.6667, 0.6667, 0.22], ["C", 0.8333, 0.0, 0.22], ["C", 0.6667, 0.1667, 0.22], ["C", 0.8333, 0.5, 0.22], ["C", 0.0, 0.8333, 0.22], ["C", 0.0, 0.3333, 0.22], ["H", 0.1667, 0.6667, 0.242], ["H", 0.3333, 0.0, 0.242], ["H", 0.1667, 0.1667, 0.242], ["H", 0.3333, 0.5, 0.242], ["H", 0.5, 0.8333, 0.242], ["H", 0.5, 0.3333, 0.242], ["H", 0.6667, 0.6667, 0.242], ["H", 0.8333, 0.0, 0.242], ["H", 0.6667, 0.1667, 0.242], ["H", 0.8333, 0.5, 0.242], ["H", 0.0, 0.8333, 0.242], ["H", 0.0, 0.3333, 0.242], ["N", 0.6104, 0.8986, 0.6615], ["N", 0.1719, 0.0016, 0.9778], ["O", 0.3228, 0.6731, 0.5977], ["Pr", 0.3562, 0.9678, 0.8171], ["Pr", 0.446, 0.1863, 0.9441], ["O", 0.8408, 0.2326, 0.8495], ["O", 0.4969, 0.8892, 0.7311], ["O", 0.5389, 0.532, 0.6605], ["O", 0.9389, 0.5093, 0.7881], ["O", 0.6102, 0.8139, 0.7845], ["N", 0.9506, 0.7966, 0.7874], ["N", 0.6646, 0.348, 0.9617], ["O", 0.042, 0.8797, 0.9127], ["Pr", 0.2501, 0.0585, 0.8827], ["Ti", 0.8574, 0.8191, 0.613], ["N", 0.1229, 0.2914, 0.9636], ["N", 0.4651, 0.0948, 0.6633], ["O", 0.1441, 0.5215, 0.7231], ["Pr", 0.4058, 0.0235, 0.7506], ["Pr", 0.7689, 0.3926, 0.7514], ["O", 0.7872, 0.8568, 0.835], ["Pr", 0.9999, 0.8473, 0.7368], ["Pr", 0.078, 0.5739, 0.6167], ["O", 0.8518, 0.1704, 0.5973], ["O", 0.9226, 0.4346, 0.65], ["Pr", 0.5028, 0.4296, 0.8813], ["N", 0.9751, 0.3394, 0.913], ["O", 0.2715, 0.1932, 0.7688], ["Pr", 0.0934, 0.2836, 0.7429], ["Pr", 0.737, 0.9789, 0.7496], ["Pr", 0.6981, 0.5658, 0.9412], ["Pr", 0.0235, 0.5608, 0.6887], ["Pr", 0.8314, 0.8036, 0.8809], ["Pr", 0.6937, 0.672, 0.8018], ["N", 0.2949, 0.7342, 0.9071], ["N", 0.7025, 0.8336, 0.6002], ["N", 0.5267, 0.2844, 0.7279], ["O", 0.5423, 0.5282, 0.8373], ["N", 0.29, 0.1313, 0.8335], ["O", 0.1864, 0.4174, 0.8454], ["Ti", 0.0606, 0.7067, 0.7946], ["Pr", 0.3467, 0.3539, 0.8134], ["O", 0.6795, 0.8296, 0.9646], ["O", 0.1423, 0.8031, 0.5961], ["Pr", 0.6139, 0.5593, 0.7048], ["O", 0.8457, 0.6584, 0.5959], ["O", 0.249, 0.1729, 0.649], ["O", 0.8562, 0.5807, 0.7172], ["Pr", 0.5164, 0.3614, 0.6277], ["Ti", 0.9638, 0.3246, 0.9505], ["Pr", 0.3344, 0.6446, 0.7541], ["Pr", 0.1276, 0.7364, 0.9398], ["O", 0.1516, 0.381, 0.5962], ["O", 0.3462, 0.6823, 0.9642], ["O", 0.925, 0.1309, 0.795], ["Pr", 0.2931, 0.9862, 0.6268], ["N", 0.0113, 0.5086, 0.9632], ["Ti", 0.4337, 0.3471, 0.7519], ["O", 0.2058, 0.7174, 0.6548], ["O", 0.3321, 0.1722, 0.5971], ["O", 0.4958, 0.0058, 0.5999], ["Pr", 0.0317, 0.0071, 0.8154], ["O", 0.7842, 0.9425, 0.9091], ["O", 0.2122, 0.4413, 0.7846], ["O", 0.2332, 0.9388, 0.7126], ["N", 0.5177, 0.2122, 0.8986], ["O", 0.4744, 0.9951, 0.9648], ["O", 0.6772, 0.3304, 0.5986], ["Pr", 0.4161, 0.879, 0.6849], ["O", 0.9123, 0.1555, 0.6571], ["O", 0.0258, 0.0164, 0.864], ["N", 0.8926, 0.7331, 0.9655], ["Pr", 0.0503, 0.2357, 0.8786], ["N", 0.268, 0.2783, 0.9013], ["Pr", 0.834, 0.9503, 0.6813], ["Pr", 0.7009, 0.1358, 0.6365], ["O", 0.4721, 0.8934, 0.8458], ["O", 0.574, 0.4424, 0.7791], ["Pr", 0.2931, 0.6735, 0.8621], ["Pr", 0.005, 0.366, 0.8125], ["Pr", 0.9404, 0.9759, 0.9455], ["O", 0.8171, 0.1456, 0.9657], ["O", 0.5375, 0.6237, 0.9103], ["Pr", 0.3231, 0.1622, 0.6923], ["O", 0.0079, 0.9871, 0.596], ["N", 0.9993, 0.0552, 0.723], ["O", 0.4709, 0.4733, 0.9645], ["O", 0.7629, 0.5443, 0.8935], ["Pr", 0.292, 0.4772, 0.9333], ["Pr", 0.0729, 0.1897, 0.6251], ["Pr", 0.4992, 0.6903, 0.6295], ["O", 0.8437, 0.2335, 0.7428], ["Pr", 0.6931, 0.0046, 0.8225], ["O", 0.1447, 0.7319, 0.8305], ["Pr", 0.5361, 0.8506, 0.9302], ["Pr", 0.7672, 0.3242, 0.8892], ["N", 0.2264, 0.8049, 0.773], ["O", 0.5655, 0.0772, 0.7888], ["N", 0.3883, 0.4631, 0.7308], ["O", 0.7401, 0.7866, 0.7234], ["O", 0.9038, 0.8405, 0.6487], ["N", 0.4941, 0.5098, 0.5993]]}, "definitions": "The barrier for holes is the channel's valence edge less the insulator's, and that for electrons is the insulator's conduction edge less the channel's. By our own rule, the glass's valence edge passes over one filled level for every 20 anions, which in oxides usually puts it 0.2 to 0.7 eV under the highest, and with nitrogen can put it further. Its conduction edge passes over up to as many empty levels that are spread over fewer than ten atoms.", "run_times": ["r²SCAN and HSE06 on the channel's crystal in our DFT code (8 atoms): 8 s on 16 vCPUs (Intel Xeon).", "melt, quench and vibrations of the glass with PET-MAD, 6 runs (94 atoms): 745 to 2,291 s each on 4 vCPUs (AMD EPYC, Intel Xeon).", "r²SCAN relaxation of the glass in our DFT code, 6 runs (94 atoms): 591 to 1,099 s each on 16 vCPUs (Intel Xeon).", "levels of the glass in our DFT code, once with HSE06 and twice with dielectric-dependent PBE0, 6 runs (94 atoms): 451 to 552 s each on 16 vCPUs (Intel Xeon).", "melt and quench of the insulator on the channel with PET-MAD, 10 runs (270 atoms): 620 to 3,597 s each on 16 vCPUs (AMD EPYC, Intel Xeon).", "r²SCAN relaxation of the stack in our DFT code, 10 runs (366 atoms): 353 to 1,117 s each on 16 vCPUs (AMD EPYC, Intel Xeon)."]}